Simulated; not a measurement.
{"formula": "Ta4Pt5Sn5", "space_group": "I-4", "property": "Bader charges", "method": {"name": "r²SCAN, with Bader's analysis of the density", "program": "our DFT code", "known_error": "In our tests on over 100 crystals, our DFT code's and VASP's mean charges of an element differed by 0.01 e in the median, and by about 0.3 e at most, in perchlorates, where our DFT code's match a calculation with all the electrons."}, "notes": ["Sites are numbered by element in the order of the structure's list, and are given only where an element's atoms differ by 0.05 e or more.", "A Bader charge is not an oxidation state: in a salt it's usually smaller, and in an alloy it also counts how the atoms share the space.", "Our own script averages the atoms' charges, and gives any maximum of the density on a bond between two like atoms of a non-metal or metalloid to those atoms.", "The values leave out spin–orbit coupling.", "The remaining notes are on the crystal's structure and ground state.", "In an intermetallic compound, boride, carbide or silicide of a transition metal, the gap in r²SCAN can be too wide as well as too narrow."], "structure": {"cell": {"a": 9.814, "c": 6.241}, "sites": [["Ta", "8g", 0.0986, 0.1989, 0.2531], ["Pt", "2a", 0, 0, 0], ["Pt", "8g", 0.1087, 0.7154, 0.4742], ["Sn", "2c", 0, 0.5, 0.25], ["Sn", "8g", 0.0867, 0.2209, 0.7592]], "relaxed_in": "r²SCAN", "starting_structure": "a calculated one from the Open Quantum Materials Database"}, "values": {"mean_charges_e": {"Ta": 1.56, "Pt": -1.74, "Sn": 0.49}, "charges_of_unlike_sites_e": {"Pt1": -1.88, "Pt2": -1.7, "Sn1": 0.43, "Sn2": 0.51}, "mean_basin_volumes_Å3": {"Ta": 15.4, "Pt": 26.0, "Sn": 21.8}}, "ground_state": {"method": "r²SCAN", "program": "our DFT code", "energy_above_hull_meV_per_atom": 0, "magnetic_order": "none"}, "run_times": {"this_property": ["Our DFT code, r²SCAN single point with Bader charges (14 atoms, 160 k-points): 77 s on 4 vCPUs (Intel Xeon)."]}}